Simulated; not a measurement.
{"formula": "ZrNiRuAl", "space_group": "F-43m", "property": "relaxed structure and formation energy", "method": {"name": "r²SCAN", "program": "dft", "known_error": "On magnetic metals in our tests, it missed measured formation enthalpies by 0.08 eV per atom and volumes by 2% on average. Its competing phases and elements may have used any of our builds. Put on one zero, their energies agreed within 0.13 meV per atom in nine of ten, but about one magnetic run in fifty ended in another state."}, "notes": ["A learned potential took the relaxation's first steps, and DFT finished it. No distortion of lower symmetry was looked for, except any that an order of spins or orbitals brings, so the crystal may be unstable against one.", "The hull is built from a list of measured and predicted phases of these elements, in the same method. Most of those were relaxed by a learned potential and then loosely by DFT, which in a few left the potential's cell as it was.", "In our tests the cohesive energies of 22 transition metals missed by 0.4 eV per atom on average, and a compound carries its elements' errors in proportion.", "The states at the Fermi level are averaged over about 0.1 eV.", "Our list of phases has no other structure of this formula, so none was compared."], "caution": "Some of these results are doubtful; see the notes after them.", "structure": {"cell": {"a": 6.193}, "sites": [["Zr", "4a", 0, 0, 0], ["Ni", "4c", 0.25, 0.25, 0.25], ["Ru", "4d", 0.75, 0.75, 0.75], ["Al", "4b", 0.5, 0.5, 0.5]], "relaxed_in": "r²SCAN", "before_relaxation": {"source": "a calculated one from the Alexandria database", "space_group": "F-43m", "cell": {"a": 6.243}, "sites": [["Zr", "4a", 0, 0, 0], ["Ni", "4c", 0.25, 0.25, 0.25], ["Ru", "4d", 0.75, 0.75, 0.75], ["Al", "4b", 0.5, 0.5, 0.5]]}}, "values": {"formation_energy_eV_per_atom": -0.641, "energy_above_hull_meV_per_atom": 71, "cohesive_energy_eV_per_atom": 5.7, "band_gap_eV": 0.0, "states_at_fermi_level_per_eV_per_atom": 0.56, "unenhanced_sommerfeld_coefficient_mJ_per_K2_per_mol_of_atoms": 1.31, "density_g_per_cm3": 7.77, "volume_Å3_per_atom": 14.85, "magnetic_order": "ferromagnetic", "kind_of_order_is_decided_in_this_method": true, "net_moment_μB_per_formula_unit": 0.65, "dimensions_of_bonding": 3, "is_polar": false, "nearest_neighbours_Å": {"Ru–Al": 2.68, "Zr–Ni": 2.68}, "neighbours": {"Zr": "4 Ni at 2.68 Å, 4 Ru at 2.68 Å and 6 Al at 3.10 Å", "Ni": "4 Zr at 2.68 Å, 4 Al at 2.68 Å and 6 Ru at 3.10 Å", "Ru": "4 Al at 2.68 Å, 4 Zr at 2.68 Å and 6 Ni at 3.10 Å", "Al": "4 Ru at 2.68 Å, 4 Ni at 2.68 Å and 6 Zr at 3.10 Å"}, "lowest_mixture_of_other_formulas": [{"formula": "ZrRu", "space_group": "Pm-3m", "share_of_atoms": 0.333, "formation_energy_eV_per_atom": -0.72, "structure_is_from": "the Materials Project"}, {"formula": "NiRuAl2", "space_group": "P4/mmm", "share_of_atoms": 0.333, "formation_energy_eV_per_atom": -0.778, "structure_is_from": "OQMD"}, {"formula": "Ni2ZrAl", "space_group": "P6_3/mmc", "share_of_atoms": 0.333, "formation_energy_eV_per_atom": -0.639, "structure_is_from": "OQMD"}], "energy_above_that_mixture_meV_per_atom": 71}, "notes_on_the_results": {"notes": ["The formation energy is relative to ω-Zr (lower in r²SCAN than its usual form), ferromagnetic fcc Ni, hcp Ru and fcc Al.", "DFT often gives a metal weak moments that the real one lacks, so this one's may not be real."]}, "run_times": {"relaxation_and_ground_state": ["The learned potential PET-OMat, first guess at the structure, which DFT may not use (4 atoms): 12 s on 4 vCPUs (AMD EPYC).", "r²SCAN single point, 8 runs: from 4 s (4 atoms, 6×6×6 k-mesh, spin-polarised) to 26 s (16 atoms, 128 k-points, spin-polarised, light settings) on 4 vCPUs, summing to 92 s.", "r²SCAN single point, 2 runs (8 atoms, 2,048 k-points, spin-polarised): 45 to 60 s each on 16 vCPUs (Intel Xeon).", "r²SCAN relaxation (4 atoms, 9×9×9 k-mesh, spin-polarised, 4 steps): 15 s on 4 vCPUs (Intel Xeon).", "r²SCAN relaxation, 2 runs (4 atoms, spin-polarised, 4 steps): 13 s (16×16×16 k-mesh) and 16 s (15×15×15 k-mesh) on 16 vCPUs (Intel Xeon).", "r²SCAN single point, 2 runs (8 atoms, 256 k-points, spin-polarised, light settings): 22 to 24 s each on 4 vCPUs (Intel Xeon).", "r²SCAN single point (16 atoms, 128 k-points, spin-polarised, light settings): 38 s on 16 vCPUs (Intel Xeon).", "r²SCAN single point with band energies (4 atoms, 16×16×16 k-mesh, bands at 132 k-points, spin-polarised): 32 s on 4 vCPUs (Intel Xeon).", "Together these used 59 vCPU-minutes."]}}